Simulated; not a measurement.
{"formula": "Bi2NiRhO6", "space_group": "P2_1/c", "property": "Bader charges", "method": {"name": "r²SCAN+U (U = 2.4 eV on Ni), with Bader's analysis of the density", "program": "our DFT code", "known_error": "In our tests on over 100 crystals, our DFT code's and VASP's mean charges of an element differed by 0.01 e in the median, and by about 0.3 e at most, in perchlorates, where our DFT code's match a calculation with all the electrons."}, "notes": ["A Bader charge is not an oxidation state: in a salt it's usually smaller, and in an alloy it also counts how the atoms share the space.", "Our own script averages the atoms' charges, and gives any maximum of the density on a bond between two like atoms of a non-metal or metalloid to those atoms.", "Electrons between the atoms, as in an electride, count as an atom's unless the density has a maximum there.", "The values leave out spin–orbit coupling.", "The remaining notes are on the crystal's structure and ground state.", "r²SCAN+U can choose the wrong magnetic order, or give one to a crystal that really has none."], "caution": "The crystal's structure or ground state is in some doubt; see the notes after the results.", "values": {"mean_charges_e": {"Bi": 2.0, "Ni": 1.34, "Rh": 1.49, "O": -1.14}, "mean_basin_volumes_Å3": {"Bi": 16.3, "Ni": 8.8, "Rh": 10.9, "O": 11.4}}, "structure": {"cell": {"a": 5.425, "b": 5.728, "c": 9.529, "beta": 125.43}, "sites": [["Bi", "4e", 0.2285, 0.0614, 0.7371], ["Ni", "2a", 0, 0, 0], ["Rh", "2d", 0.5, 0, 0.5], ["O", "4e", 0.1475, 0.1815, 0.4671], ["O", "4e", 0.246, 0.7121, 0.4398], ["O", "4e", 0.3593, 0.039, 0.2539]], "relaxed_in": "r²SCAN+U (U = 2.4 eV on Ni)", "starting_structure": "a calculated one from the Alexandria database"}, "ground_state": {"method": "r²SCAN+U", "program": "our DFT code", "energy_above_hull_meV_per_atom": 45, "magnetic_order": "ferrimagnetic"}, "notes_on_the_results": {"notes": ["The remaining notes are on the crystal's structure and ground state.", "The crystal comes out as a metal with its U, which suits insulators: a U favours moments, and an order of charges or orbitals that would open a gap can be missed."]}, "run_times": {"this_property": ["Our DFT code, r²SCAN+U single point with Bader charges (20 atoms, 400 k-points, spin-polarised): 63 s on 16 vCPUs (AMD EPYC)."]}}